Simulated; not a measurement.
{"formula": "RbBH4", "space_group": "F-43m", "property": "Bader charges", "method": {"name": "r²SCAN, with Bader's analysis of the density", "program": "our DFT code", "known_error": "In our tests on over 100 crystals, our DFT code's and VASP's mean charges of an element differed by 0.01 e in the median, and by about 0.3 e at most, in perchlorates, where our DFT code's match a calculation with all the electrons."}, "notes": ["A Bader charge is not an oxidation state: in a salt it's usually smaller, and in an alloy it also counts how the atoms share the space.", "Our own script averages the atoms' charges, and gives any maximum of the density on a bond between two like atoms of a non-metal or metalloid to those atoms.", "The remaining notes are on the crystal's structure and ground state.", "The gap in r²SCAN is typically 20 to 30% too narrow, by our tests."], "structure": {"cell": {"a": 6.932}, "sites": [["Rb", "4a", 0, 0, 0], ["B", "4b", 0.5, 0.5, 0.5], ["H", "16e", 0.398, 0.398, 0.398]], "relaxed_in": "r²SCAN", "starting_structure": "a calculated one from the Materials Project"}, "values": {"mean_charges_e": {"Rb": 0.87, "B": 1.79, "H": -0.67}, "mean_basin_volumes_Å3": {"Rb": 28.0, "B": 4.1, "H": 11.6}}, "ground_state": {"method": "r²SCAN", "program": "our DFT code", "energy_above_hull_meV_per_atom": 0, "magnetic_order": "none"}, "notes_on_the_results": {"notes": ["The basins leave out 6% of the cell, where the density is under 0.001 electrons per bohr³."]}, "run_times": {"this_property": ["Our DFT code, r²SCAN single point with Bader charges (6 atoms, 432 k-points): 7 s on 4 vCPUs (Intel Xeon)."]}}